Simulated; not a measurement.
{"formula": "TlCeCoF6", "space_group": "P-31c", "property": "refractive index and optical absorption", "method": {"name": "r²SCAN+U by independent particles, moved to HSE06's gap, without excitons, local fields, phonons or spin–orbit coupling", "program": "dft", "known_error": "We have no test on magnets, and in our tests on 54 other crystals with direct gaps over 1.2 eV, it missed the refractive index measured below the gap by 3% on average."}, "notes": ["In a magnet one shift for all transitions is crude, and those within an ion's own shell, which colour many such crystals, are missing. With Tl, spin–orbit coupling could lower the edge by anything from almost nothing to about 1.2 eV, and no value from this spectrum is corrected for that. If p, d or f levels of Tl form a band edge, spin–orbit coupling mixes them, which can brighten a weak or forbidden transition, though not one that parity forbids, and can shrink the spread between polarisations. r²SCAN+U misplaces the f levels of Ce, so the transitions from or to them are unreliable.", "Spin–orbit coupling, which is left out, splits a partly filled f shell, and may change the gap and this spectrum markedly.", "The onsets share the error of HSE06's gap. In our tests on 44 magnetic insulators of 3d metals, HSE06 missed the measured gap, mostly an edge of absorption, by 0.7 eV on average, and was usually too wide.", "The remaining notes are on the crystal's structure and ground state.", "In our tests on five chlorides and bromides, the gap in r²SCAN with a U was up to 1.5 eV too narrow. We have tested no fluoride, whose gap may be several eV too narrow.", "r²SCAN+U can choose the wrong magnetic order, or give one to a crystal that really has none."], "caution": "The crystal's structure or ground state is in some doubt; see the notes after the results.", "structure": {"cell": {"a": 5.938, "c": 11.232}, "sites": [["Tl", "2b", 0, 0, 0], ["Ce", "2c", "1/3", "2/3", 0.25], ["Co", "2d", "2/3", "1/3", 0.25], ["F", "12i", 0.0322, 0.3875, 0.6506]], "relaxed_in": "r²SCAN+U (U = 1 eV on Ce and 2.3 eV on Co)", "starting_structure": "a calculated one from the Alexandria database"}, "values": {"refractive_index_at_long_wavelengths": 1.53, "electronic_permittivity": 2.33, "refractive_index_at_589_nm": 1.54, "refractive_index_at_589_nm_by_polarisation": {"across c": 1.55, "along c": 1.52}, "birefringence_at_long_wavelengths": 0.026, "birefringence_at_589_nm": 0.027, "abbe_number": 59, "onset_of_direct_absorption_at_1_per_μm_eV": 6.0, "onset_above_band_gap_eV": 1.88, "onset_of_direct_absorption_at_10_per_μm_eV": 7.57, "direct_absorption_at_589_nm_per_μm": 0, "efficiency_of_an_ideal_solar_cell_0.5_μm_thick_by_direct_absorption_percent": 0.0}, "ground_state": {"method": "r²SCAN+U", "program": "dft", "energy_above_hull_meV_per_atom": 138, "magnetic_order": "ferromagnetic", "kind_of_order_is_decided_in_this_method": false}, "notes_on_the_results": {"notes": ["Every transition is moved up by 2.12 eV, which makes the least direct gap 4.41 eV, as in HSE06. The band gap in HSE06 is 4.11 eV, and without a phonon or the flip of a spin nothing is absorbed between the two.", "The transition across r²SCAN+U's least direct gap, at M, is forbidden or nearly so: its Kane energy 2|p|²/m is under 0.01 eV. The first transition at that point whose mean Kane energy is 1 eV or more lies 3.00 eV higher.", "Direct absorption that is under 1 per μm, but can still matter in a thick piece, begins at the least direct gap of 4.41 eV.", "Some polarisation reaches 1 per μm at 5.92 eV, and at 6.06 eV all of them do, a spread of 0.14 eV. By axis, it is first reached at 6.06 eV across c and 5.92 eV along c.", "Up to 11 eV, the mean ε₂, smoothed by 0.1 eV, has a peak of 2.6 at 9.8 eV.", "The remaining notes are on the crystal's structure and ground state.", "The magnetic order is undecided, since the lowest states are too close to rank with confidence."]}, "run_times": {"this_property": ["HSE06 single point with band energies, 2 runs (18 atoms, 32 k-points, bands at 1 k-point, spin-polarised): 2.2 to 4.3 min each on 16 vCPUs (Intel Xeon).", "PBEsol+U single point, 8 runs (18 atoms, 12 k-points, spin-polarised): 23 s to 5.9 min each on 4 vCPUs (Intel Xeon), summing to 32 min.", "PBEsol+U search for the lowest filling of the orbitals (18 atoms, 12 k-points, spin-polarised, light settings): 53 s on 4 vCPUs (Intel Xeon).", "r²SCAN+U single point with independent-particle optics, 2 runs (18 atoms, 150 k-points, spin-polarised): 66 s (1 k-point for the optics, 63 empty bands) and 14 min (101 empty bands, k·p interpolation between the k-points) on 16 vCPUs.", "Together these used 7.9 vCPU-hours."]}}